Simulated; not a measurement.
{"formula": "MnAl2TiO6", "space_group": "R3", "property": "effective masses", "method": {"name": "r²SCAN+U without spin–orbit coupling or phonons, as the bare bands' conductivity masses, averaged over each edge's carriers at 300 K", "program": "The DFT code and BoltzTraP2 26.3.1"}, "notes": ["A carrier's mass is the harmonic mean over directions.", "The distance to the next band is the least at one k-point, among the states within 0.1 eV of the edge.", "The moments are held in their order, which a real crystal may have lost at 300 K. Another order, even of nearly the same energy, can halve or double a heavy mass.", "Values are capped at 50 mₑ. A heavier mass is only rough, and the interpolation's noise can make it far too light.", "These masses can depend strongly on the U, and with the same U two codes differed by a quarter in one of our tests. Real carriers in such a crystal may hop as small polarons, which are left out.", "The remaining notes are on the crystal's structure and ground state.", "In our tests on oxides of divalent Mn or Ni, the gap in r²SCAN with a U was mostly too narrow, by up to 1.8 eV.", "r²SCAN+U can choose the wrong magnetic order, or give one to a crystal that really has none."], "caution": "Some of these results are doubtful; see the notes after them.", "values": {"electron_mass_mₑ": 9.7, "electron_masses_by_direction_mₑ": {"in the ab plane": 7.6, "along c": 23}, "electron_density_of_states_mass_mₑ": 21, "effective_density_of_conduction_states_at_300_K_per_cm3": 2.4e+21, "distance_to_the_next_conduction_band_of_its_spin_eV": 0.0, "hole_mass_mₑ": 7.9, "hole_masses_by_direction_mₑ": {"in the ab plane": 5.5, "along c": "over 50"}, "hole_density_of_states_mass_mₑ": 17, "effective_density_of_valence_states_at_300_K_per_cm3": 1.8e+21, "distance_to_the_next_valence_band_of_its_spin_eV": 0.0}, "structure": {"cell": {"a": 4.983, "c": 13.307}, "sites": [["Mn", "3a", 0, 0, 0], ["Al", "3a", 0, 0, 0.2199], ["Al", "3a", 0, 0, 0.7206], ["Ti", "3a", 0, 0, 0.514], ["O", "9b", 0.0294, 0.3421, 0.7936], ["O", "9b", 0.0717, 0.718, 0.2882]], "relaxed_in": "r²SCAN+U (U = 1.7 eV on Mn and 1.4 eV on Ti)", "starting_structure": "a calculated one from the Alexandria database"}, "ground_state": {"method": "r²SCAN+U", "program": "dft", "energy_above_hull_meV_per_atom": 60, "magnetic_order": "antiferromagnetic"}, "notes_on_the_results": {"notes": ["Holes: 5.53 mₑ in the ab plane and 52 along c, with a harmonic mean of 7.88. Their density-of-states mass, with all bands and valleys, is 17.0 mₑ. At the edge's own wavevector, the next band of its spin lies 0.23 eV lower. Among the states within 0.1 eV of the edge, that vertical distance falls to zero.", "The magnetic cell is twice as large as the crystal's primitive cell. That folds the bands, so the next band can be the same one, brought from another wavevector."], "on_the_method": {"known_error": "We have no test on magnets or on bands as narrow as its electrons' and holes', whose masses depend strongly on the functional and the U, and whose real carriers often hop as small polarons."}}, "run_times": {"this_property": ["r²SCAN+U single point with band energies, 5 runs (20 atoms, 256 k-points, spin-polarised): from 11 s (bands at 1 k-point) to 68 s (bands at 320 k-points) on 16 vCPUs (AMD EPYC), summing to 3.5 min.", "BoltzTraP2, band interpolation and Boltzmann transport (20 atoms, 16 bands, 319 irreducible k-points): 11 s on 4 vCPUs (AMD EPYC).", "Together these used 56 vCPU-minutes."]}}